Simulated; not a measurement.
{"formula": "Ta3B2As", "space_group": "P6_3/mmc", "property": "orbital make-up of the electronic states", "method": {"name": "r²SCAN, with Löwdin's projections of the states", "program": "our DFT code", "known_error": "In our tests on 61 crystals, our DFT code and VASP agreed within 0.05 eV on a centre and 1 point on a share nine times in ten, but another choice of orbitals often changes a share by 10 to 60% of itself, and typically moves a centre by 0.1 eV, or by 0.3 for an early metal's d and 0.7 for a metal's p."}, "notes": ["Our DFT code projects the states on free atoms' orbitals, made orthogonal by Löwdin's method, and our own script averages over energy, so counts and shares are approximate.", "A shell's centre is the mean energy of the middle 80% of its filled states, over all its element's atoms, and its marks are the means around their 10% and 90% points. Its count includes its share of the bonds, so a formally empty shell has one too.", "Energies are from the Fermi level, and states are counted down to −17 eV. A shell may have gaps between its marks, so its centre is a mean and needn't be a level. Weight in a distant band can pull a mark far out, and the centre too.", "Densities of states are of both spins, and are converged to about 5%, except beside narrow peaks and in dips. Those at the Fermi level are averaged over about 0.1 eV, so beside a steep edge they take in its tail.", "The rest of the states lies in shells that aren't named, such as most elements' outer s, or in no orbital, as between the atoms. Most metals' empty p shells aren't projected on, so their neighbours' counts and shares take in part of that weight.", "These states are calculated without spin–orbit coupling, which would split Ta 5d."], "structure": {"cell": {"a": 3.344, "c": 17.102}, "sites": [["Ta", "2a", 0, 0, 0], ["Ta", "4f", "1/3", "2/3", 0.144], ["B", "4f", "1/3", "2/3", 0.5762], ["As", "2b", 0, 0, 0.25]], "relaxed_in": "r²SCAN", "starting_structure": "a calculated one from the Open Quantum Materials Database"}, "values": {"filled_shells": {"Ta 5d": {"electrons_per_atom": 3.9, "centre_eV": -3.39, "lower_mark_eV": -7.4, "upper_mark_eV": -1.0}, "B 2p": {"electrons_per_atom": 2.6, "centre_eV": -3.29, "lower_mark_eV": -6.0, "upper_mark_eV": -1.6}, "As 4s": {"electrons_per_atom": 1.5, "centre_eV": -11.94, "lower_mark_eV": -13.3, "upper_mark_eV": -7.9}, "As 4p": {"electrons_per_atom": 3.6, "centre_eV": -4.03, "lower_mark_eV": -6.6, "upper_mark_eV": -1.4}}, "states_at_the_fermi_level_per_eV_per_atom": 0.19, "mean_states_per_eV_per_atom_in_ranges_from_the_fermi_level": {"−1.5 to 0 eV": 0.28, "−0.3 to 0 eV": 0.26, "0 to 0.3 eV": 0.13, "0 to 1.5 eV": 0.28}, "shares_at_the_fermi_level_percent": {"Ta 5d": 69, "B 2p": 16, "As 4p": 10, "As 4s": 1, "the rest": 4}, "states_at_the_fermi_level_per_eV_per_atom_of_its_element": {"Ta 5d": 0.26, "B 2p": 0.088, "As 4s": 0.011, "As 4p": 0.11}}, "ground_state": {"method": "r²SCAN", "program": "our DFT code", "energy_above_hull_meV_per_atom": 66, "magnetic_order": "none"}, "notes_on_the_results": {"notes": ["Within 1.5 eV of the Fermi level the density of states, per eV and atom and averaged over about 0.1 eV, is highest (0.47) at +1.15 eV. Within 1.5 eV of the Fermi level it is lowest (0.13) at +0.15 eV."]}, "run_times": {"this_property": ["Our DFT code, r²SCAN single point with density of states (12 atoms, 432 k-points, 2,116-point k-mesh for the density of states): 15 s on 16 vCPUs (AMD EPYC)."]}}